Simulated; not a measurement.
{"formula": "Zr6AuIn", "space_group": "Pm-3", "property": "electric field gradients and quadrupole couplings", "method": {"name": "r²SCAN", "program": "dft", "known_error": "In our tests on 74 crystals, 83 quadrupole couplings of various elements lay typically 10% from the measured ones, and within 25% four times in five, though small ones can be far off."}, "notes": ["The gradients are for atoms at rest. Vzz is the tensor's principal value of largest size. A coupling is the size of eQVzz/h, for the isotope's tabulated quadrupole moment Q (Stone, IAEA, INDC(NDS)-0833, 2021).", "Spin–orbit coupling is left out, which can move the gradients at and beside Au and In. In our tests it moved some heavy elements' by next to nothing, and Bi's in Bi₂Se₃ by over half."], "structure": {"cell": {"a": 5.565}, "sites": [["Zr", "6f", 0.2454, 0, 0.5], ["Au", "1a", 0, 0, 0], ["In", "1b", 0.5, 0.5, 0.5]], "relaxed_in": "r²SCAN", "starting_structure": "a calculated one from the Alexandria database"}, "values": {"sites": {"Zr": {"Vzz_1e21_V_per_m2": 11.1, "asymmetry": 0.33, "Vzz_axis": "along ⟨100⟩ (towards a neighbouring Zr)", "isotope": "91Zr", "quadrupole_coupling_size_MHz": 47.3, "highest_NQR_line_MHz": 13.9}, "Au": {"Vzz_1e21_V_per_m2": 0.0}, "In": {"Vzz_1e21_V_per_m2": 0.0}}}, "ground_state": {"method": "r²SCAN", "program": "dft", "energy_above_hull_meV_per_atom": 1, "magnetic_order": "none"}, "run_times": {"this_property": ["r²SCAN single point with electric field gradients (8 atoms, 2,662 k-points): 8 s on 16 vCPUs (AMD EPYC).", "r²SCAN single point with electric field gradients (8 atoms, 1,024 k-points): 17 s on 4 vCPUs (AMD EPYC).", "Together these used 3.3 vCPU-minutes."]}}